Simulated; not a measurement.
{"formula": "Sr2AlSi2", "space_group": "C2/m", "property": "Bader charges", "method": {"name": "r²SCAN, with Bader's analysis of the density", "program": "our DFT code", "known_error": "In our tests on over 100 crystals, our DFT code's and VASP's mean charges of an element differed by 0.01 e in the median, and by about 0.3 e at most, in perchlorates, where our DFT code's match a calculation with all the electrons."}, "notes": ["Sites are numbered by element in the order of the structure's list, and are given only where an element's atoms differ by 0.05 e or more.", "A Bader charge is not an oxidation state: in a salt it's usually smaller, and in an alloy it also counts how the atoms share the space.", "Our own script averages the atoms' charges, and gives any maximum of the density on a bond between two like atoms of a non-metal or metalloid to those atoms.", "Electrons between the atoms, as in an electride, count as an atom's unless the density has a maximum there."], "structure": {"cell": {"a": 11.838, "b": 4.469, "c": 10.885, "beta": 114.43}, "sites": [["Sr", "4i", 0.111, 0, 0.4109], ["Sr", "4i", 0.2809, 0, 0.8459], ["Al", "4i", 0.4472, 0, 0.1868], ["Si", "4i", 0.0362, 0, 0.915], ["Si", "4i", 0.4021, 0, 0.3909]], "relaxed_in": "r²SCAN", "starting_structure": "a calculated one from the Alexandria database"}, "values": {"mean_charges_e": {"Sr": 1.31, "Al": 0.85, "Si": -1.74}, "charges_of_unlike_sites_e": {"Sr1": 1.29, "Sr2": 1.34, "Si1": -1.69, "Si2": -1.78}, "mean_basin_volumes_Å3": {"Sr": 20.9, "Al": 18.2, "Si": 35.5}}, "ground_state": {"method": "r²SCAN", "program": "our DFT code", "energy_above_hull_meV_per_atom": 75, "magnetic_order": "none"}, "run_times": {"this_property": ["Our DFT code, r²SCAN single point with Bader charges (10 atoms, 400 k-points): 14 s on 16 vCPUs (AMD EPYC)."]}}